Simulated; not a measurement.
{"formula": "GdScS3", "space_group": "Pnma", "property": "relaxed structure and ground state", "method": {"name": "r²SCAN+D3", "program": "dft", "in_general": "The crystal is relaxed with density functional theory in a plane-wave PAW code, using r²SCAN+D3, with spin. That is r²SCAN, a meta-GGA functional, with the D3(BJ) correction for dispersion forces. DFT starts from a learned potential's guess (PET-MAD or PET-OMat) where that lies near the starting structure, and from the starting structure too where the guess goes far. A few collinear magnetic orders are tried wherever a moment survives, and the relaxation keeps the starting symmetry unless such an order lowers it. All this is at 0 K, for perfectly ordered crystals, without zero-point energy, spin–orbit coupling or a Hubbard U. D3 adds an attraction between pairs of atoms, whose strength goes by their elements and their numbers of neighbours. It is used with Becke–Johnson damping and without its three-body term. D4 has one, but its pair terms differ too, since they depend on charges and have other fitted numbers. In the binding between layers, chains or molecules, that difference outweighed the triples in about half of 38 crystals that we compared. For some elements the pairs' strength can change abruptly with the number of neighbours, which put steps of up to 75 meV per atom in the energies of their measured crystals as we scaled the cells. Such steps turned up with Cr, Mn, Fe, Co, Ni, Ge, Mo, Tc, Ru, Pd, In, Sn, W, Re, Tl and Pb, though seldom with some of them."}, "structure": {"cell": {"a": 7.036, "b": 9.456, "c": 6.369}, "sites": [["Gd", "4c", 0.101, 0.25, 0.4607], ["Sc", "4a", 0, 0, 0], ["S", "4c", 0.4557, 0.25, 0.6397], ["S", "8d", 0.1846, 0.5676, 0.6746]], "relaxed_in": "r²SCAN+D3", "starting_structure": "a measured one from the Crystallography Open Database", "before_relaxation": {"space_group": "Pnma", "cell": {"a": 7.036, "b": 9.457, "c": 6.383}, "sites": [["Gd", "4c", 0.0985, 0.25, 0.4626], ["Sc", "4a", 0, 0, 0], ["S", "4c", 0.4553, 0.25, 0.6385], ["S", "8d", 0.1849, 0.5669, 0.6752]]}}, "values": {"volume_Å3_per_atom": 21.19, "density_g_per_cm3": 4.68, "formation_energy_eV_per_atom": -2.325, "band_gap_eV": 2.08, "least_direct_gap_eV": 2.08, "magnetic_order": "antiferromagnetic", "net_spin_moment_μB_per_formula_unit": 0.0, "largest_atomic_spin_moment_μB": 6.97}, "measured": ["Measured at an unlisted temperature: a = 7.036 Å, b = 9.457 Å and c = 6.383 Å (Jin et al., Journal of Solid State Chemistry 182, 1075, 2009; COD 1528608). The relaxed volume is 0.2% smaller. In the measured cell, the relaxed fractional coordinates put every atom within 0.03 Å of its measured place."], "notes_on_the_results": {"notes": ["Relaxed GdScS₃: space group Pnma, 20 atoms in the primitive cell, 21.19 Å³ per atom, 4.68 g/cm³", "Neighbours: Gd has 8 S (6 at 2.74 to 2.93 and 2 at 3.35 Å) [1 more S at 3.96 Å]. Sc has 6 S (2 at 2.53, 2 at 2.55 and 2 at 2.56 Å) [ScS₆ octahedron]. S1 has 2 Sc at 2.55 Å and 2 Gd at 2.74 Å. S2 has 2 Sc at 2.53 and 2.56 Å and 3 Gd (1 at 2.78, 1 at 2.93 and 1 at 3.35 Å). The shortest Gd–Sc distance is 3.68 Å.", "Formation energy: −2.325 eV per atom, from ferromagnetic hcp Gd (space group P6_3/mmc), hcp Sc (space group P6_3/mmc, ferromagnetic in r²SCAN+D3, unlike the real metal; the moments lower it by about 40 meV per atom) and orthorhombic S₈ (space group Fddd).", "Magnetism: undecided, since the lowest states are too close to rank with confidence. One has a net moment of 3.5 μB per formula unit, and the results here are for another, which is antiferromagnetic, with no net moment. Spins are parallel out to 4.42 Å, and opposed in all of the Gd–Gd pairs at 4.96 Å and in none at 5.09 Å. The spins form alternating (010) layers, 4.7 Å apart. The pairs that S bridges at over 140° are Gd–S–Gd at 6.07 Å (151°), all opposed. The moments within atomic spheres, whose radii are about 0.4 of each atom's shortest bond and so grow with it, are Gd ±6.97 μB.", "This is the lowest state found from 13 collinear starts. On the structure relaxed from parallel spins, rougher runs with fewer k-points give the states these energies in meV per Gd, by the share of Gd–Gd pairs that are opposed: this order (none at 4.42 Å, all at 4.96 Å, none at 5.09 Å and all at 6.07 Å), −0.5; all at 4.42 Å, none at 4.96 Å, all at 5.09 Å and all at 6.07 Å, −0.4; none at 4.42 Å, half at 4.96 Å, all at 5.09 Å and half at 6.07 Å, −0.4; none at 4.42 Å, half at 4.96 Å, none at 5.09 Å and half at 6.07 Å, −0.3; parallel, 0. With the full k-points, and relaxed only where that promised a gain, this state lies 0.5 meV per Gd below parallel spins. This order promised next to none, so its structure is the one to which the parallel start relaxed. The gap depends on the order: in r²SCAN+D3 and on the same k-points, the other state, with a net moment of 3.5 μB per formula unit, has a gap that is 0.07 eV narrower. In the rougher runs, an opposed order at −0.2 meV per Gd has a gap in r²SCAN+D3 that is 0.12 eV wider than parallel spins'. The list leaves out further states, from −0.2 up.", "Band gap (r²SCAN+D3): 2.08 eV, direct, at Γ."]}, "run_times": {"this_calculation": ["r²SCAN+D3 single point, 9 runs (20 atoms, spin-polarised): from 24 s to 58 s (both of those: 3×3×3 k-mesh, light settings) on 4 vCPUs (Intel Xeon), summing to 5.5 min.", "r²SCAN+D3 single point, 11 runs (spin-polarised): from 15 s (20 atoms, 96 k-points) to 47 s (40 atoms, 16 k-points, light settings) on 16 vCPUs, summing to 5.7 min.", "r²SCAN+D3 relaxation (20 atoms, 24 k-points, spin-polarised, 4 steps): 16 s on 16 vCPUs (AMD EPYC).", "r²SCAN+D3 single point with band energies, 2 runs (20 atoms, 96 k-points, spin-polarised): 19 s (bands at 4 k-points) and 36 s (bands at 52 k-points) on 16 vCPUs (AMD EPYC).", "s-dftd3, D3 dispersion energies at several volumes (20 atoms): 1 s on 4 vCPUs (AMD EPYC).", "Together these used 2.2 vCPU-hours."]}}